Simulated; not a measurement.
{"step": "Si3H8* → SiH3SiHSiH3* + H*", "covered_by": "Me-amd*, 3 in the cell, or 1.9 a nm²", "abbreviations": {"Me-amd": "N,N'-dimethylacetamidinate, C4H9N2"}, "face": "NiSi(111)", "about": "Part of a network of reactions for the thermal atomic layer deposition of NiSi on itself. The slab was cut from the crystal at rev-vdW-DF2's lattice (a = 5.156, b = 3.364, c = 5.600 Å), and is 8.2 Å thick, with its lowest 57% of atoms held and Ni and Si outermost. In rev-vdW-DF2 it had the lowest surface energy, by only 1 to 3%, of 39 endings of 9 low-index faces that aren't polar, each in its smallest cell, at chemical potentials midway between those of the film's equilibria with its two neighbouring solids. In rev-vdW-DF2's tests of this slab with Cl, CO and an adatom, a finer k-mesh than the energies' moved an energy of adsorption by up to 0.01 eV (0.8%), a wider cell (where the site was the same) by 0.009 eV (0.7%), and more held layers by 0.03 eV (2.3%), where the percentages are of those energies' mean size.", "method": "Plane-wave PAW DFT in our DFT code. rev-vdW-DF2 made the structures and vibrations, from starts that learned potentials proposed, and r²SCAN+rVV10, optB88-vdW and RPBE are single points on those structures. optB88-vdW is close kin to rev-vdW-DF2, so their agreement shows little. RPBE has no dispersion, so it binds large fragments too weakly, to the slab and to each other. A star marks what is adsorbed. Energies are electronic, with no zero-point energy unless they say so. PET-MAD ran with D3 dispersion. The slab is Ni56Si64, with its lowest 68 atoms held, in a cell of 1.54 nm² by 25 Å, with a dipole correction. Its k-mesh is 2×2 shifted for structures and 3×3 shifted for energies, which are extrapolated from a Gaussian smearing of 0.2 eV. Each energy had a search for lower electronic states. rev-vdW-DF2's also tested for a magnet, and the other methods have spin only where it found one. In a bond or a structure the slab's atoms are marked (s) and the layer's (l), and z is from the slab's highest atom under the layer alone. Atoms count as bonded within 1.22 times the sum of their covalent radii plus 0.1 Å, and hollows of different stacking aren't told apart. Wavenumbers are with the slab held still, so by the reduced mass the stretch of a bond to one of its atoms is too low, by up to about half where that atom is much the lighter. The layer is held still too, so the stretch of a heavy atom's bond to one of its light atoms can be several times too low. The layer's copies are spectators, and whatever the equation names is added to them. Every structure has that same count, which stay whole on the slab but are arranged anew, and its energy is taken against the layer alone, as its own search arranged it, which needn't be the lowest way. What is added can squeeze the spectators into the rest of a small cell, which can cost more than on a wide face at this coverage. Only a metal atom that is added, bare or in a complex, may bond to spectators, and not if one of its ligands is their like. Any other bond to one counts as another species, and so as another step. Whether such a layer would form, or last at a process's temperature, isn't tested here. Each reactant and product is at its lowest found, in a cell of its own with the whole layer. But Si3H8* was sought by landing the free molecule, so a lower form may lie behind a barrier. A path may pass through such a form, and the values still count from the given one.", "the_layer_alone_in_rev-vdW-DF2": {"copies_by_their_bonds": {"C to 1 Si; N to 1 Si (×2)": 2, "N to 1 Si (×2)": 1}}, "search": "The learned potential PET-MAD began 18 scans and 40 guesses with the bonds half made, tried tops in 112 further arrangements of the spectators, and refined the lowest. DFT tried 3 of its lowest paths, and a lower one may exist. Moves between sites, of the spectators too, are taken to be faster than the step.", "known_errors": ["Against 15 barriers of small molecules on Ru, Rh, Ir and NiAl, derived from measurements (three are those of functionals that match molecular beams, one of them RPBE), the mean absolute error was 0.41 eV (46% of the mean size) in rev-vdW-DF2, 0.50 (55%) in r²SCAN+rVV10, 0.35 (39%) in optB88-vdW and 0.16 (18%) in RPBE. On average rev-vdW-DF2 put the 7 from the gas 0.56 eV (77%) too low, the 5 splittings on the surface 0.29 eV (31%) too low and the 3 recombinations 0.28 eV (22%) too high. In rev-vdW-DF2, 29 differences between them of over 0.2 eV (0.87 on average) were 58% off, and 86% had the right sign. So rev-vdW-DF2 missed our pass mark (0.2 eV and 25%, with differences under 50% off and 85% right in sign). RPBE met it. Trends between faces are barely tested. No measured case had a halogen, a precursor or a large ligand, or was on Mo or a silicide.", "That check is of clean faces. Among spectators only two values were checked, water's binding among O on Ru and CO's barrier to burning among O on Rh (with 0.44 of a layer, against the measured 0.5), and the mean absolute error was 0.18 eV (20% of the mean size) in rev-vdW-DF2, 0.33 (37%) in r²SCAN+rVV10, 0.18 (21%) in optB88-vdW and 0.27 (30%) in RPBE. These are too few for a pass.", "A lower arrangement may exist. A fragment that is no step's reactant has seldom had such a start.", "Of 161 random states and tops on covered faces, a search twice as long from another seed found one lower by over 0.1 eV for 29 (18%), by 1.12 eV at most, and only a higher one for 25. It found one for 1 of the 2 that had none.", "In 14 random cases with no spin in the narrower cells, VASP's r²SCAN+rVV10 gave the saddles' heights over their two ends within 0.008 eV of this program's on average (1.0% of their mean size), and 0.04 eV at worst."], "outcome": "On the lowest proposed path DFT found no saddle, and its start relaxed straight to the products. The top is no stationary point: DFT relaxed it with its reacting coordinates held where PET-MAD's path was highest, and with springs on any other bond within the adsorbate that was about to part.", "reaction_energy_eV": {"covered": {"rev-vdW-DF2": -1.21, "r²SCAN+rVV10": -1.49, "optB88-vdW": -1.16, "RPBE": -0.95, "range": "0.54 eV, 45% of their mean size (0.33 eV without RPBE)", "signs": "agree"}, "clean": {"rev-vdW-DF2": -1.34, "r²SCAN+rVV10": -1.53, "optB88-vdW": -1.34, "RPBE": -1.32}}, "entrance": {"about": "A rough estimate of what it costs to get through the layer. PET-MAD pressed the molecule through the layer onto the slab and lifted it off in several ways, and DFT relaxed only the highest point of the lowest one or two, with the height of its centre held and springs that keep its bonds from stretching far, which can raise it. A point whose layer then moved by over 0.8 Å is passed over, so the easiest way in may be lower. It lay 5.7 Å from the slab. That is no saddle, it includes any rearranging of the layer, and the factor has no entropy. The layer moved by up to 0.4 Å in that relaxation, so a point further in may lie higher.", "above_the_free_molecule_eV": {"rev-vdW-DF2": 0.27, "r²SCAN+rVV10": 0.37, "optB88-vdW": 0.2, "RPBE": -0.04, "range": "0.41 eV, 186% of their mean size (0.17 eV without RPBE)", "signs": "differ, but only by RPBE's"}, "°C": [200, 300, 400], "log10_Boltzmann_factor": {"rev-vdW-DF2": [-2.9, -2.4, -2.0], "r²SCAN+rVV10": [-4.0, -3.3, -2.8], "optB88-vdW": [-2.1, -1.7, -1.5], "RPBE": [0.0, 0.0, 0.0], "range": [4.0, 3.3, 2.8], "range_without_RPBE": [1.9, 1.6, 1.3]}}, "in_rev-vdW-DF2": {"apart": {"Si3H8*": "no bond to the slab", "H*": "H to 1 Si", "SiH3SiHSiH3*": "Si to 1 Si"}, "along_the_path": {"top": {"eV_against_the_top_on_the_structures_mesh": 0.0, "parting_Si5–H6_Å": 2.07, "bonded": "Si to 1 Ni and 1 Si; H to 1 Si"}, "after": {"eV_against_the_top_on_the_structures_mesh": -0.15, "parting_Si5–H6_Å": 2.54, "bonded": "Si to 1 Ni; H to 1 Si"}}, "at_the_top": {"bonds_to_the_slab_Å": {"Si5–Ni(s)": [2.33], "Si5–Si(s)": [2.8], "H6–Si(s)": [1.52]}, "own_bonds_Å": {"Si1–H2": 1.5, "Si1–H3": 1.51, "Si1–H4": 1.5, "Si1–Si5": 2.37, "Si5–H7": 1.53, "Si5–Si8": 2.37, "Si8–H9": 1.5, "Si8–H10": 1.5, "Si8–H11": 1.51}, "bader_charge_e": -0.84, "bader_charges_e": {"Si1": 1.79, "Si5": 0.92, "Si8": 1.76}, "work_function_eV": {"the_layer_alone": 3.22, "with_it": 3.13}, "wavenumbers_cm-1": "40 77 80 94 107 115 137 157 218 385 402 454 476 490 504 520 685 725 837 841 858 902 908 911 916 1936 1981 2063 2072 2093 2097 2101 2112", "to_the_nearest_spectators_Å": ["H7–H(l) 2.19", "H6–H(l) 2.25", "Si1–H(l) 3.22"], "structure_Å": "Si1 0.00 0.00 3.22; H2 0.69 1.31 2.95; H3 0.16 -0.27 4.69; H4 -1.47 0.25 3.02; Si5 0.85 -1.90 2.09; H6 2.00 -0.29 1.47; H7 -0.05 -2.87 2.86; Si8 2.87 -2.38 3.23; H9 3.72 -3.38 2.50; H10 3.76 -1.21 3.52; H11 2.56 -3.00 4.57; Ni(s) 0.91 -2.54 -0.16; Si(s) 2.17 -0.59 -0.01; H(l) -0.35 -4.97 3.41; H(l) 2.90 1.77 1.65; H(l) -2.37 -2.16 2.94"}}, "notes": ["On the clean face's lowest proposed path DFT found no saddle, as it only falls towards the products, so there is no top to compare.", "Some of the clean face's values are from a cell of another width.", "Where a top lies below the reactants or the products, the barrier is only the rise to the higher of those.", "In RPBE the reactant lies above the free molecule at this structure, so barriers and rates from that state mean little there."], "doubts": ["Some of these results are doubtful; see the notes after them."], "notes_on_the_results": {"doubts": ["In rev-vdW-DF2 2 of 6 starts of Si3H8* didn't stay as they were. The lowest of those became SiH3SiHSiH3* + H*, 0.79 eV below the given state, which may be short-lived.", "On PET-MAD 12 of 112 starts of Si3H8* broke up, so it may split where it reaches the slab, as most of those starts put it in a ready hole in the layer. Its state is only the lowest that stayed whole.", "In rev-vdW-DF2 3 of 5 starts of Si3H8* on the clean face didn't stay as they were. The lowest of those became SiH3SiH2SiH2* + H*, 0.87 eV below the given state, which may be short-lived."]}, "run_times": ["a search for a fragment's layers with the learned potential PET-MAD (240 atoms): 5,788 s on 16 vCPUs (AMD EPYC).", "anneals by molecular dynamics, and relaxations with a learned potential, and not DFT (165 atoms): 123 s on one shared H100.", "relaxations with a learned potential, and not DFT (165 atoms): 2 s on one shared H100.", "rev-vdW-DF2 relaxation of a slab in our DFT code, 5 runs (165 atoms): 231 to 584 s each on 16 vCPUs (AMD EPYC).", "rev-vdW-DF2 single point on a slab in our DFT code, with a search for lower electronic states, 4 runs (165 to 176 atoms): 68 to 1,003 s each on 16 vCPUs (AMD EPYC, Intel Xeon).", "a search for a fragment's poses with the learned potential PET-MAD (131 atoms): 1,126 s on 16 vCPUs (AMD EPYC).", "a search for a step's saddles with the learned potential PET-MAD, 2 runs (131 to 176 atoms): 2,014 to 3,327 s each on 16 vCPUs (AMD EPYC, Intel Xeon).", "a search for a fragment's poses among spectators with the learned potential PET-MAD (176 atoms): 4,148 s on 16 vCPUs (Intel Xeon).", "rev-vdW-DF2 search for a saddle and its ends in our DFT code, with the learned potential PET-MAD choosing the steps (176 atoms): 4,814 s on 16 vCPUs (Intel Xeon).", "r²SCAN+rVV10 single point on a slab in our DFT code, with a search for lower electronic states, 2 runs (165 to 176 atoms): 362 to 644 s each on 16 vCPUs (Intel Xeon).", "optB88-vdW single point on a slab in our DFT code, with a search for lower electronic states, 2 runs (165 to 176 atoms): 99 to 164 s each on 16 vCPUs (AMD EPYC, Intel Xeon).", "RPBE single point on a slab in our DFT code, with a search for lower electronic states, 2 runs (165 to 176 atoms): 69 to 109 s each on 16 vCPUs (AMD EPYC).", "rev-vdW-DF2 force constants of an adsorbate by finite differences in our DFT code, 2 runs (176 atoms): 933 to 1,486 s each on 16 vCPUs (AMD EPYC, Intel Xeon)."]}